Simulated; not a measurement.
{"formula": "Zr5P2Te4", "space_group": "R-3m", "property": "plasma frequency and Fermi velocity", "method": {"name": "r²SCAN+rVV10", "program": "The DFT code and BoltzTraP2 26.3.1", "known_error": "In our tests on 28 metals, its plasma frequencies missed the measured ones by 13% in the median and were mostly too high, most of all in the magnets Fe and FeSn, at 1.7 and 2.6 times the measured."}, "notes": ["BoltzTraP2 interpolated the bands from 1600 irreducible k-points. The sums over the Fermi surface are at 300 K, without spin–orbit coupling. The plasma frequency is Drude's, unscreened. All electrons are taken to have one mean free path λ, which isn't calculated. Correlations that make electrons heavier are left out."], "values": {"plasma_frequency_eV": 2.05, "rms_fermi_velocity_1e5_m_per_s": 3.59, "resistivity_times_mean_free_path_1e-16_ohm_m2": 50.2, "lowest_plasma_frequency_eV": 1.0, "highest_plasma_frequency_eV": 2.4, "resistivity_times_mean_free_path_along_best_axis_1e-16_ohm_m2": 37.4, "resistivity_times_mean_free_path_along_worst_axis_1e-16_ohm_m2": 159}, "structure": {"cell": {"a": 3.816, "c": 61.576}, "sites": [["Zr", "3a", 0, 0, 0], ["Zr", "6c", 0, 0, 0.0639], ["Zr", "6c", 0, 0, 0.4425], ["P", "6c", 0, 0, 0.2473], ["Te", "6c", 0, 0, 0.1399], ["Te", "6c", 0, 0, 0.3643]], "relaxed_in": "r²SCAN+rVV10", "starting_structure": "a calculated one from the Materials Project"}, "ground_state": {"method": "r²SCAN+rVV10", "program": "dft", "energy_above_hull_meV_per_atom": 26, "magnetic_order": "none"}, "notes_on_the_results": {"notes": ["The plasma frequency is 2.40 eV in the ab plane and 1.00 along c, with a root mean square of 2.05. On their own k-mesh, these sums have 0.29 states per eV and atom at the Fermi level.", "The resistivity times λ is 37.4 × 10⁻¹⁶ Ω m² in the ab plane and 159 along c, with a harmonic mean of 50.2."]}, "run_times": {"this_property": ["r²SCAN+rVV10 single point with band energies, 10 runs (11 atoms, 200 k-points): from 8 s (bands at 40 k-points) to 37 s (bands at 800 k-points) on 16 vCPUs (AMD EPYC), summing to 3.8 min.", "BoltzTraP2, band interpolation and Boltzmann transport, 5 runs (11 atoms): from 4 s (8 bands, 40 irreducible k-points) to 20 s (10 bands, 1,600 irreducible k-points) on 4 vCPUs, summing to 38 s.", "Together these used 64 vCPU-minutes."]}}